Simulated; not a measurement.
{"property": "adsorption energy", "adsorbate": "BF3", "adsorbate_name": "boron trifluoride", "adsorbate_formula": "BF3", "surface": "bare bixbyite In₂O₃(111)", "series": ["Adsorption of the compounds MF3 on bare bixbyite In₂O₃(111), changing the central atom M", "Adsorption of BF3 on bare oxides, changing the oxide", "Adsorption of BF3 on bixbyite In₂O₃(111), changing how the surface is ended"], "definition": "The energy of the slab with one adsorbate, less those of the relaxed clean slab and the free adsorbate, so that a negative one means binding. It has no zero-point, thermal or spin–orbit term.", "method": "Plane-wave PAW DFT, with a dipole correction and Gaussian smearing of 0.01 eV, extrapolated to none. r²SCAN+rVV10 relaxed the slabs at a cutoff of 570 eV with the Γ point. rev-vdW-DF2, RPBE-D3, HSE06-D3 and ωB97M-V are self-consistent single points on those structures, at 510 eV (570 for ωB97M-V). D3 is the dftd3 library's, with zero damping for RPBE and Becke–Johnson damping for HSE06. The free adsorbate is in a box, at Γ. The DFT code's cutoffs are the middle of a smooth edge, and its single points have its search for lower electronic states. The slab's runs have no spin, and that with the adsorbate was tested for a magnetic state.", "slab": "The slab was cut from the bulk crystal, with 3 trilayers, of which the lowest is held. Its back is bare and relaxed. Its cell has 72 O and 48 In, and one adsorbate on one side, which is 0.56 per nm².", "search": "The learned potential PET-MAD with D3 and another learned potential proposed poses from 208 starts and 48 further moves. DFT took a few steps in 10 trials, and went on to relax 4. The search was for the whole molecule, and didn't look for its reactions, whose products may lie much lower. Starts were put in contact, so a barrier may lie between the gas and a structure here.", "known_errors": "Against 25 measured energies of small molecules on bare MgO, TiO₂ and ZnO, r²SCAN+rVV10 passed our check. It missed them by 0.12 eV on average (20% of their mean), always binding too strongly, and changes between like cases by 0.08 eV (23%). The other methods' errors in the energies were 9% in rev-vdW-DF2, 17% in RPBE-D3, 24% in HSE06-D3 and 19% in ωB97M-V. None of those adsorbates had B or F, so this case counts as unchecked. In 76 adsorptions of molecules on silicon and, less often, its oxide and nitride, mostly weak ones, the mean differences from our values corrected to CCSD(T) were 8% (0.05 eV) for r²SCAN+rVV10, 10% for rev-vdW-DF2, 12% for ωB97M-V, 15% for RPBE-D3 and 17% for HSE06-D3. In 70 random cases, two searches that were at least as thorough as this one differed by over 0.05 eV in five (by up to 1.2 eV, or about 50%), and in a sixth only one of them found a minimum with the molecule whole. So a lower structure is missed in a few per cent or more. In 25 cases, 1.3 to 2 times the area moved the energy by 0.02 eV on average (1%), and 0.19 at most. In 27 cases on nine crystalline faces, a slab half as thick again moved it by 0.01 eV on average (1%) and 0.08 at most, but on rutile TiO₂(110) the thickness moved it by up to 0.3 eV (12%).", "adsorption_energy_eV": {"r²SCAN+rVV10": -2.08, "rev-vdW-DF2": -1.65, "RPBE-D3": -1.37, "HSE06-D3": -2.03, "ωB97M-V": -2.14}, "agreement": "The 5 functionals agree on the sign. They span 0.77 eV, or 37% of r²SCAN+rVV10's value.", "log10_of_the_desorption_rate_per_s": {"about": "Only an estimate, which takes the binding energy for the barrier. Its prefactor of 1e16 per second is assumed, and could be off by two or three powers of ten. Each 0.1 eV of error in the energy is about another, and r²SCAN+rVV10 mostly binds too strongly, so the true rate is probably higher, and may lie outside the range. A reaction may come first.", "150 °C": {"r²SCAN+rVV10": -9, "range_over_the_functionals": [-9, 0]}, "300 °C": {"r²SCAN+rVV10": -2, "range_over_the_functionals": [-3, 4]}}, "in_r²SCAN+rVV10": {"geometry": {"about": "A bond here is a distance within 0.4 Å of the sum of two covalent radii, or 0.3 Å with H.", "binding": "Its B is bonded to 1 O of the surface; 1 of its F is bonded to 1 In of the surface.", "bonds_to_the_surface": {"adsorbate B (which had bonds to 3 F) to surface O (which had bonds to 3 In)": {"ang": [1.46], "bond_index_ICOBI": [0.82]}, "adsorbate F (which had bonds to 1 B) to surface In (which had bonds to 5 O)": {"ang": [2.19], "bond_index_ICOBI": [0.27]}}, "height_of_its_lowest_F_over_the_outermost_O_ang": 1.02, "its_most_changed_bonds_free_and_adsorbed_ang": {"B–F": [[1.311, 1.545], [1.311, 1.374], [1.311, 1.352]]}, "angles_free_and_adsorbed_deg": {"at its bonded B": [[120.0, 120.0, 120.0], [105.5, 107.2, 115.4]]}, "largest_move_in_the_slab_but_for_H_ang": {"O": 0.1}, "shortest_distance_to_its_periodic_images_ang": 12.12}, "parts_of_the_energy_eV": {"straining_the_slab": 0.35, "straining_the_adsorbate": 2.32, "joining_the_two_in_those_shapes": -4.75}, "rVV10's_term_within_the_whole_eV": -0.22, "bader_charges_e": {"net_on_the_adsorbate's_atoms": -0.05, "at_its_closest_bonds_before_and_after": {"adsorbate B (which had bonds to 3 F)": [2.51, 2.5], "surface O (which had bonds to 3 In)": [-1.24, -1.45], "adsorbate F (which had bonds to 1 B)": [-0.84, -0.83], "surface In (which had bonds to 5 O)": [1.89, 1.98]}}, "dipole_of_the_free_adsorbate_debye": 0.0, "shift_of_the_vacuum_level_on_adsorption_eV": 0.6, "vibrations": {"about": "Harmonic and unscaled. The slab is fixed but for atoms bonded to the adsorbate (unless 6.5 or more times as heavy as their partner), so some modes are partly the slab's. The zero-point change is with all of it fixed. The adsorbed list has only modes with over 12% of their kinetic energy on the adsorbate. Modes against the surface are rough, and those under 100 cm⁻¹ aren't listed.", "free_per_cm": [1465, 1461, 886, 684, 477, 476], "adsorbed_per_cm": [1250, 1093, 862, 699, 582, 558, 484, 408, 369, 258, 226, 213, 196, 184, 127], "change_of_zero_point_energy_on_adsorption_eV": 0.02}, "other_relaxed_structures": [{"binding": "Its B is bonded to 1 O of the surface; 2 of its F are each bonded to 1 In of the surface.", "closest_bonds": ["adsorbate B (which had bonds to 3 F) to surface O (which had bonds to 3 In), 1.46 Å", "adsorbate F (which had bonds to 1 B) to surface In (which had bonds to 5 O), 2.29 Å"], "energy_from_the_same_zero_eV": -2.02}], "structure": {"about": "In Å, from the slab's nearest atom, with z along the outward normal.", "cell_ang": [[14.324, 0.0, 0.0], [-7.162, 12.405, 0.0], [0.0, 0.0, 25.0]], "adsorbate": ["B -0.67 -0.12 1.29", "F -0.85 -1.44 1.63", "F -0.16 0.67 2.26", "F -2.08 0.42 0.97"], "nearest_atoms_of_the_slab": ["O 0.00 0.00 0.00", "In -1.66 1.21 -1.03", "In -0.11 -1.88 -1.18", "O -1.65 -3.21 -0.62", "O -1.91 -0.73 -1.89", "O -1.74 3.28 -0.50", "O -3.62 1.69 -1.70", "In 1.74 1.01 -0.87", "O 1.46 -3.11 -0.44", "In -3.37 -2.30 -1.37", "O 1.77 2.99 -0.07"]}}, "orbital_levels_from_the_vacuum_eV": {"about": "A thin slab's edges differ from a thick crystal's, and may be those of either face. An empty level within 1.2 eV of the vacuum is left out.", "r²SCAN+rVV10": {"clean_slab_over_the_whole_zone": {"highest_filled": -6.5, "lowest_empty": -5.09}, "free_adsorbate": {"highest_filled": -10.54}, "with_the_adsorbate_on_the_mesh": {"highest_filled": -7.12, "lowest_empty": -5.67, "shares_of_those_on_the_adsorbate": [0.0, 0.01]}}, "HSE06": {"clean_slab_over_the_whole_zone": {"highest_filled": -7.18, "lowest_empty": -4.79}, "free_adsorbate": {"highest_filled": -11.84}, "with_the_adsorbate_on_the_mesh": {"highest_filled": -7.83, "lowest_empty": -5.39, "shares_of_those_on_the_adsorbate": [0.0, 0.0]}}}, "runs_below": "They are those on the slab with its adsorbate, and any that ran out of memory. The references' had like inputs, and are left out with their warnings. The first steps were stopped after six on purpose, which the DFT code can call a failure.", "run_times": ["relaxations with a learned potential, and not DFT (124 atoms): 30 s on one shared H100.", "search for poses with the learned potential PET-MAD-S 1.6.0 and D3 (124 atoms): 1,466 s on 16 vCPUs (AMD EPYC).", "r²SCAN+rVV10 first steps from several poses in the DFT code, 3 runs (124 atoms): 505 to 740 s each on 8 vCPUs (Intel Xeon).", "r²SCAN+rVV10 forces at displaced structures, for vibrations, in the DFT code (124 atoms): 1,724 s on 8 vCPUs (Intel Xeon).", "r²SCAN+rVV10 single point (124 atoms): 228 s on 8 vCPUs (AMD EPYC).", "run in the DFT code that needed more memory: 246 s on 8 vCPUs (Intel Xeon).", "r²SCAN+rVV10 single point (124 atoms): 62 s on 16 vCPUs (AMD EPYC).", "rev-vdW-DF2 and RPBE single points (124 atoms): 46 s on 8 vCPUs (AMD EPYC).", "HSE06 single point (124 atoms): 428 s on 8 vCPUs (AMD EPYC).", "ωB97M-V single point (124 atoms): 2,125 s on 8 vCPUs (Intel Xeon)."]}